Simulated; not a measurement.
{"formula": "TlBr", "space_group": "Cmcm", "property": "phonon spectrum", "method": {"name": "harmonic phonons by finite displacements in r²SCAN+rVV10", "program": "The DFT code for the forces and phonopy 4.13 for the interpolation, with our own scripts for the force constants and sums", "known_error": "In our tests of r²SCAN on insulators without moments, the highest optical frequency at Γ, without any longitudinal shift, was typically 1.3% from the measured one (91 crystals) and the entropy at 298 K 1.2% (62), with nine in ten within about 6 and 4%, but one soft polar mode was 30% too low."}, "notes": ["The force constants are from frozen waves at 13 distinct wavevectors, on a superlattice that is at least 13 Å across.", "The LO–TO splitting is from Born charges and ε∞ found by perturbation theory with r²SCAN.", "The optical frequencies at Γ are without the shift of the longitudinal modes.", "The sums over the modes are given whether or not the crystal survives to each temperature, and leave out anharmonicity and thermal expansion.", "An instability between the calculated wavevectors could be missed, as could a weak one to a uniform strain.", "The Debye temperature is that of a Debye spectrum with the same mean frequency, and can lie far from the usual one, which rests on the sound waves.", "Wavevectors q are in the reciprocal axes of the conventional cell. After ≡ comes the shortest equivalent one.", "The vibrations are calculated without spin–orbit coupling, which can shift them with such heavy atoms.", "The remaining notes are on the crystal's structure and ground state.", "A real form can lie above another if it is made at high pressure or temperature. DFT can also misrank two forms, as r²SCAN puts rutile above anatase, and hcp Co above bcc.", "Without spin–orbit coupling, the gap in r²SCAN+rVV10 of a halide of Tl or Pb is typically about 10% too narrow.", "With spin–orbit coupling a gap in r²SCAN+rVV10 is usually too narrow, so it needn't be nearer the real one than the gap without."], "caution": "Some of these results are doubtful; see the notes after them.", "values": {"has_imaginary_modes": false, "highest_frequency_cm-1": 121, "optical_frequencies_at_gamma_cm-1": [24, 36, 46, 59, 62, 66, 71, 74, 83], "highest_longitudinal_frequency_at_gamma_cm-1": 121, "frequencies_at_zone_boundary_cm-1": {"q = (1, 0, 0) ≡ (0, 1, 0)": [18, 18, 23, 28, 44, 56, 65, 65, 66, 68, 89, 116], "q = (1/2, 1/2, 1/2)": [24, 24, 29, 29, 41, 41, 62, 62, 72, 72, 86, 86], "q = (1/2, 1/2, 0)": [26, 34, 37, 46, 53, 63, 77, 84, 84, 90, 90, 105], "q = (1, 0, 1/2) ≡ (0, 1, 1/2)": [27, 27, 32, 32, 69, 69, 75, 75, 78, 78, 109, 109], "q = (0, 0, 1/2)": [32, 32, 32, 32, 57, 57, 77, 77, 77, 77, 100, 100]}, "dispersion_cm-1": {"(ζ, 0, 0)": {"ζ = 0": [0, 0, 0, 24, 36, 46, 59, 66, 71, 74, 83, 114], "ζ = 1/4*": [6, 27, 38, 39, 44, 51, 64, 70, 81, 83, 83, 108], "ζ = 1/2": [25, 34, 39, 46, 52, 63, 78, 81, 84, 89, 90, 107], "ζ = 3/4*": [29, 33, 36, 40, 51, 51, 73, 75, 75, 78, 88, 111], "ζ = 1": [18, 18, 23, 28, 44, 56, 65, 65, 66, 68, 89, 116]}, "(0, ζ, 0)": {"ζ = 0": [0, 0, 0, 24, 36, 46, 59, 62, 71, 74, 83, 121], "ζ = 1/4*": [5, 7, 16, 23, 35, 48, 60, 62, 70, 73, 84, 120], "ζ = 1/2": [10, 14, 22, 30, 33, 52, 62, 63, 69, 72, 86, 118], "ζ = 3/4*": [14, 19, 21, 30, 40, 55, 63, 64, 67, 70, 88, 116], "ζ = 1": [18, 18, 23, 28, 44, 56, 65, 65, 66, 68, 89, 116]}, "(0, 0, ζ)": {"ζ = 0": [0, 0, 0, 24, 36, 46, 62, 66, 71, 74, 83, 120], "ζ = 1/8*": [11, 14, 20, 25, 41, 46, 63, 67, 73, 76, 83, 119], "ζ = 1/4*": [21, 24, 29, 34, 45, 50, 67, 71, 76, 81, 83, 115], "ζ = 3/8*": [27, 30, 31, 35, 53, 56, 73, 75, 79, 79, 92, 108], "ζ = 1/2": [32, 32, 32, 32, 57, 57, 77, 77, 77, 77, 100, 100]}}, "density_of_states": {"bin_width_cm-1": 10, "percent_of_modes": [0, 2, 14, 16, 8, 8, 10, 20, 12, 4, 4, 2]}, "mean_frequency_cm-1": 59, "mean_frequency_by_element_cm-1": {"Tl": 43, "Br": 75}, "debye_temperature_of_the_mean_frequency_K": 114, "widest_gap_cm-1": 0, "zero_point_energy_meV_per_atom": 11.0, "vibrational_free_energy_meV_per_atom": {"50 K": 7, "100 K": -6, "200 K": -49, "298 K": -105, "600 K": -320, "1000 K": -666}, "vibrational_entropy_J_per_K_mol_atoms": {"50 K": 17.6, "100 K": 32.6, "200 K": 49.3, "298 K": 59.1, "600 K": 76.5, "1000 K": 89.2}, "isochoric_heat_capacity_J_per_K_mol_atoms": {"50 K": 19.3, "100 K": 23.3, "200 K": 24.5, "298 K": 24.7, "600 K": 24.9, "1000 K": 24.9}, "isochoric_specific_heat_at_298_K_J_per_g_K": 0.174, "mean_on_site_force_constant_N_per_m": {"Tl": 27, "Br": 29}, "rms_displacement_along_one_axis_at_298_K_Å": null, "rms_displacement_along_one_axis_at_0_K_Å": null, "rms_displacement_by_axis_at_298_K_Å": null}, "measured": ["Measured on TlBr (Pm-3m): Debye temperature 114 K (from elastic constants).", "Measured on TlBr (CsCl type, Pm-3m): Debye temperature 114.5 K (single crystal, 300 K, from elastic constants, Hill average of single-crystal constants, ultrasonic pulse).", "Measured on TlBr (Pm-3m): heat capacity 50 J/(mol K), or 25 J/(K·mol of atoms) (298 K).", "Measured on TlBr (Pm-3m): heat capacity 12.07 cal/(mol K) (298.15 K).", "Measured on TlBr (CsCl type, Pm-3m): heat capacity 52.56 J/(mol K) (298 K).", "Measured on TlBr (Pm-3m): standard entropy 119.7 J/(mol K), or 59.85 J/(K·mol of atoms) (298.15 K).", "Measured on TlBr (Pm-3m): standard entropy 120.5 J/(mol K), or 60.25 J/(K·mol of atoms) (298.15 K, evaluated compilation).", "Measured on TlBr (Pm-3m): standard entropy 120.5 J/(mol K) (298.15 K).", "Measured on TlBr (Pm-3m): zone-centre LO phonon 101 cm⁻¹ (infrared reflectivity oscillator fit)."], "structure": {"cell": {"a": 4.31, "b": 12.223, "c": 4.963}, "sites": [["Tl", "4c", 0, 0.1081, 0.25], ["Br", "4c", 0, 0.3628, 0.25]], "relaxed_in": "r²SCAN+rVV10", "starting_structure": "a calculated one from the Materials Project"}, "ground_state": {"method": "r²SCAN+rVV10", "program": "dft", "energy_above_hull_meV_per_atom": 9, "magnetic_order": "none"}, "notes_on_the_results": {"notes": ["No mode is imaginary at the wavevectors that were calculated. Between them the interpolation dips to 5i cm⁻¹ in a few modes, which is probably its own error.", "The zone's boundary is listed only where a wave doubles the cell. The softest mode there has 78% of its kinetic energy on Tl and 22% on Br, and moves the atoms mostly along a. Tl moves furthest.", "The spectrum has no gap wider than 6 cm⁻¹.", "The displacements are unsettled and may be far off, and the sums at 50 to 200 K are less sure than the rest, since they rest on the longest waves, which the interpolation makes too soft.", "The dispersion's lines are in the reciprocal axes of the conventional cell, and run from Γ up to the wave that doubles the primitive cell. A point with * is interpolated, which is least sure for the lowest branches, and can make a real mode imaginary. At ζ = 0 the longitudinal modes have their shift for that direction. Here the interpolation may well make the lowest modes too soft.", "The remaining notes are on the crystal's structure and ground state.", "The crystal lies 9 meV per atom above another structure of this formula, a measured one (COD 9008825) in space group Pm-3m."]}, "run_times": {"this_property": ["r²SCAN+rVV10 single point, 21 runs: from 11 s (4 atoms, 128 k-points) to 18 s (8 atoms, 64 k-points) on 4 vCPUs (AMD EPYC), summing to 5.2 min.", "r²SCAN+rVV10 single point, 21 runs: from 7 s (16 atoms, 32 k-points) to 23 s (32 atoms, 16 k-points) on 16 vCPUs (AMD EPYC), summing to 5.3 min.", "r²SCAN DFPT permittivity and Born charges with their ground state (4 atoms, 120 k-points, further k-points of its own for the field's response): 32 s on 4 vCPUs (AMD EPYC).", "phonopy, phonon spectrum and thermal properties from given force constants (4 atoms): 1 s on 4 vCPUs (AMD EPYC).", "phonopy, phonon density of states from given force constants (4 atoms): 1 s on 4 vCPUs (AMD EPYC).", "phonopy, phonon dispersion from given force constants (4 atoms): 2 s on 4 vCPUs (AMD EPYC).", "Together these used 1.8 vCPU-hours."]}}